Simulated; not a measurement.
{"formula": "La3AlO6", "space_group": "Cmc2_1", "property": "point defect", "of": {"defect": "O vacancy", "site": ["O", "8b", 0.159, 0.0107, 0.2715]}, "method": {"name": "r²SCAN supercell at one k-point, searched from several starting structures in PBEsol, corrected for its size, and set against HSE06's band edges", "program": "VASP 6.6.1, with our DFT code for the band edges and the permittivity, and pydefect 0.10.1 for the correction", "known_error": "Seven anion vacancies' levels were 0.6 eV from measured ones on average; formation energies were 0.5 eV off for Schottky and Frenkel pairs, nearly all in halides, and a like calculation of neutral oxygen vacancies was 0.8 eV off."}, "notes": ["The remaining notes are on the crystal's structure and ground state.", "The gap in r²SCAN is typically 20 to 30% too narrow, by our tests."], "caution": "Some of these results are doubtful; see the notes after them.", "structure": {"cell": {"a": 9.367, "b": 11.782, "c": 5.637}, "sites": [["La", "4a", 0, 0.1062, 0], ["La", "8b", 0.1929, 0.3924, 0.0357], ["Al", "4a", 0, 0.307, 0.5763], ["O", "4a", 0, 0.2875, 0.2642], ["O", "4a", 0, 0.4487, 0.6876], ["O", "8b", 0.147, 0.2418, 0.726], ["O", "8b", 0.159, 0.0107, 0.2715]], "relaxed_in": "r²SCAN", "starting_structure": "a calculated one from the Materials Project"}, "values": {"host_band_gap_eV": 5.8, "stable_charges": [2, 1, 0, -1, -2], "transition_levels": [{"charges": "+2/+1", "above_valence_band_eV": 3.43, "below_conduction_band_eV": 2.37}, {"charges": "+1/0", "above_valence_band_eV": 4.64, "below_conduction_band_eV": 1.16}, {"charges": "0/-1", "above_valence_band_eV": 5.28, "below_conduction_band_eV": 0.52}, {"charges": "-1/-2", "above_valence_band_eV": 5.39, "below_conduction_band_eV": 0.41}], "formation_energy_with_fermi_level_at_valence_band_top_eV": {"+2": -6.63, "+1": -3.2, "0": 1.44, "-1": 6.72, "-2": 12.12}, "formation_energy_with_fermi_level_in_mid_gap_eV": -0.83, "growth_for_these_energies": {"favours_the_defect": "most", "chemical_potentials_from_elements_at_0_K_eV": {"O": -5.63}, "in_equilibrium_with": ["the phases into which the crystal would decompose, in its place", "solid La₂O₃ from the Materials Project", "solid LaAlO₃ from the Materials Project", "solid LaAl₂ from the Materials Project"]}, "opposite_growth": {"chemical_potentials_from_elements_at_0_K_eV": {"O": -1.1}, "in_equilibrium_with": ["the phases into which the crystal would decompose, in its place", "O₂ gas at 1000 K and 1 bar"], "adds_to_formation_energy_eV": 4.53}, "unpaired_electrons": {"+2": 0, "+1": 1, "0": 0, "-1": 1, "-2": 2}, "capture_of_a_carrier": {"charge_before": 1, "captures": "hole", "zero_phonon_line_eV": 3.43, "relaxation_energy_eV": 0.9, "mean_phonon_energy_meV": 45, "huang_rhys_factor": 20.2, "classical_barrier_to_nonradiative_capture_eV": 1.78, "emission_peak_if_radiative_eV": 2.53, "emission_width_at_300_K_eV": 0.57}}, "ground_state": {"method": "r²SCAN", "program": "our DFT code", "energy_above_hull_meV_per_atom": 23, "magnetic_order": "none"}, "notes_on_the_results": {"notes": ["Charges from +2 to −2 were calculated, in a supercell of 80 atoms whose images lie 10.9 Å apart. There, at one mean-value k-point, away from Γ, VASP relaxed 13 defect structures with PBEsol, and then, with r²SCAN, the best at each charge that the defect held. A relaxation stops, often at its first step in the second functional, once it is predicted to gain under 4 meV more in the first or 8 meV in the second, and that gain is counted. One that runs out of steps may have up to 50 meV left. The size correction (after Kumagai and Oba) uses a static permittivity of 16.1 to 18.8 by axis. Of three sites it is on the one that is lowest at a charge of +2, by 0.47 and 0.71 eV in PBEsol. Its other charges were started only there, and on another site its levels may differ. Of the four sites that O has, only three were calculated.", "Aligned by the mean electrostatic potential, HSE06's valence-band top lies 0.68 eV below r²SCAN's, and its conduction-band bottom 0.38 eV above r²SCAN's, whose gap is 4.73 eV with the supercell's settings. Unless it is said below, a deep level stays put while those edges move, so its depth changes by that edge's shift.", "At a charge of +2, its 4 nearest La (at first 2.33 to 2.41 Å away) move about 0.2 Å outwards, and its 2 nearest O (at first 2.83 Å away) move about 0.25 Å inwards. At a charge of +1, with one unpaired electron and 85% of the atoms' spin on four La, its 4 nearest La (at first 2.33 to 2.41 Å away) move about 0.1 Å outwards, and its 2 nearest O (at first 2.83 Å away) move about 0.1 Å inwards. At a charge of 0, its 4 nearest La (at first 2.33 to 2.41 Å away) move about 0.05 Å outwards, and its 2 nearest O (at first 2.83 Å away) move about 0.05 Å inwards. At a charge of −1, with one unpaired electron and 53% of the atoms' spin on two La, its 4 nearest La (at first 2.33 to 2.41 Å away) move by under 0.05 Å on average, and its 2 nearest O (at first 2.83 Å away) move by under 0.05 Å on average. At a charge of −2, with two unpaired electrons and 53% of the atoms' spin on two La, its 4 nearest La (at first 2.33 to 2.41 Å away) move about 0.05 Å inwards, and its 2 nearest O (at first 2.83 Å away) move by under 0.05 Å on average.", "These energies put the crystal 23 meV per atom above its competing phases of other formulas, which is within the functional's error, so it is taken as level with them, which narrows the chemical potentials' range or fixes them.", "At a charge of +1 the defect can capture a hole from the valence-band top, which frees 3.43 eV. The atoms then move, by 3.1 amu^½ Å in mass-weighted distance, and give 0.90 eV to phonons, so the emission peaks at 2.53 eV. Of that relaxation, 0.35 eV is the correction for the cell's size, mostly for the ions' polarisation beyond it. The motion and its forces are only those within the cell. By the forces that set off that motion, the phonons' mean energy is 45 meV, and so the Huang–Rhys factor is 20. That makes the band 0.47 eV wide at half its height in the cold, and 0.57 eV at 300 K. The two states' parabolas cross 1.8 eV up, which is the classical barrier to capture without light. Any error in HSE06's gap passes into these energies. Stiff modes rule the phonons' mean energy, so the Huang–Rhys factor is a lower bound. The hole is taken from its band's edge, though by this method it first traps itself in this crystal, by at least 0.56 eV, which would lower the zero-phonon line by as much. In our tests in GaN, this method's emission peaks were 0.15 to 0.9 eV too low.", "Much of the conduction-band bottom lies on La, whose 4f levels r²SCAN misplaces, so the defect's levels are less sure than usual.", "O₂ is taken as no richer than at 1000 K and 1 bar, and all else is at 0 K. With the Fermi level less than 3.31 eV above the valence-band top its energy is below zero, so it would form until it had pushed the Fermi level back.", "The charge −1 is stable by only 0.05 eV, which is within this method's error, so it may not be stable at all. Each charge's spin was chosen at a k-point that splits degenerate levels, and in PBEsol unless another came close there, so a higher one may be the true one. HSE06 often makes so wide a gap too narrow, by a few tenths of an eV or, in the widest, by over 2 eV, so levels may lie further from one edge or both than is given, and one just inside the true gap may be missed. The edges' error also passes into the formation energies of charged states, and of those with a shallow or localised carrier."]}, "run_times": {"this_property": ["Our DFT code, r²SCAN single point (20 atoms, 32 k-points): 15 s on 4 vCPUs (AMD EPYC).", "Our DFT code, HSE06 single point (20 atoms, 16 k-points): 80 s on 16 vCPUs (AMD EPYC).", "Our DFT code, r²SCAN single point with band energies (20 atoms, 54 k-points, bands at 4 k-points): 22 s on 4 vCPUs (AMD EPYC).", "Our DFT code, r²SCAN DFPT Γ-point phonons, permittivity and Born charges with their ground state (20 atoms, 32 k-points, further k-points of its own for the field's response): 48 s on 16 vCPUs (AMD EPYC).", "pydefect, finite-size charge corrections, 17 runs: 2 to 5 s each on 4 vCPUs, summing to 48 s.", "Its runs, timed or not, include those on the perfect crystal, and any on an element, but not those behind its hull of competing phases."]}}